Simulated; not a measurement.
{"formula": "BaSb2B2O7", "space_group": "R32", "property": "point defect", "of": {"defect": "Sb on Ba's site"}, "method": {"name": "r²SCAN supercell at one k-point, searched from several starting structures in PBEsol, relaxed in VASP, given its energies by single points in our DFT code, corrected for its size, and set against HSE06's band edges", "program": "VASP 6.6.1 for the supercells' structures, with our DFT code for their energies, our DFT code for the band edges and the permittivity, and pydefect 0.10.1 for the correction", "known_error": "This sort of defect wasn't checked systematically, but donors' levels deeper than 0.1 eV were 0.4 eV from measured ones on average, and anion vacancies' 0.6 eV; formation energies were 0.5 eV off for Schottky and Frenkel pairs, nearly all in halides, and a like calculation of neutral oxygen vacancies was 0.8 eV off. All those tests but the oxygen vacancies' had VASP's energies for the supercells, and not our DFT code's. The cells weren't relaxed again in our DFT code, which would usually change the energies only slightly. A capture's relaxation and emission peak are more sensitive to that."}, "notes": ["Charges from +3 to +1 were calculated, in a supercell of 72 atoms whose images lie 10.2 Å apart. There, at one mean-value k-point, away from Γ, VASP relaxed ten defect structures with PBEsol, and then, with r²SCAN, the best at each charge that the defect held. A relaxation stops, often at its first step in the second functional, once it is predicted to gain under 4 meV more in the first or 8 meV in the second, and that gain is counted. One that runs out of steps may have up to 50 meV left. The size correction (after Kumagai and Oba) uses a static permittivity of 12.1 to 14.1 by axis.", "O₂ is taken as no richer than at 1000 K and 1 bar, and all else is at 0 K.", "The remaining notes are on the crystal's structure and ground state.", "The gap in r²SCAN is typically 20 to 30% too narrow, by our tests."], "caution": "Some of these results are doubtful; see the notes after them.", "structure": {"cell": {"a": 5.102, "c": 22.035}, "sites": [["Ba", "3a", 0, 0, 0], ["Sb", "6c", 0, 0, 0.209], ["B", "6c", 0, 0, 0.4337], ["O", "3b", 0, 0, 0.5], ["O", "18f", 0.0282, 0.5672, 0.0749]], "relaxed_in": "r²SCAN", "starting_structure": "a calculated one, made by putting other elements into a structure from the Materials Project or the Crystallography Open Database and relaxing it with the learned potential PET-OMat"}, "values": {"host_band_gap_eV": 3.59, "stable_charges": [1, 0], "further_charges_may_be_stable": true, "transition_levels": [{"charges": "+1/0", "above_valence_band_eV": 2.31, "below_conduction_band_eV": 1.28, "kind": "electron localised at the defect"}], "formation_energy_with_fermi_level_at_valence_band_top_eV": {"+1": 0.4, "0": 2.7}, "formation_energy_with_fermi_level_in_mid_gap_eV": 2.19, "growth_for_these_energies": {"favours_the_defect": "most", "chemical_potentials_from_elements_at_0_K_eV": {"Sb": 0.0, "Ba": -4.66}, "in_equilibrium_with": ["the phases into which the crystal would decompose, in its place", "elemental Sb", "solid Sb₂O₃ from the Materials Project", "solid BaB₄O₇ from the Materials Project", "solid BaSbO(BO₃) (structure by analogy)"]}, "opposite_growth": {"chemical_potentials_from_elements_at_0_K_eV": {"Sb": -0.03, "Ba": -4.68}, "in_equilibrium_with": ["the phases into which the crystal would decompose, in its place", "solid Sb₂O₃ from the Materials Project", "solid BaB₄O₇ from the Materials Project", "solid BaSbO(BO₃) (structure by analogy)", "solid BaSb₂O₆ from the Materials Project"], "adds_to_formation_energy_eV": 0.01}, "unpaired_electrons": {"+1": 0, "0": 1}, "capture_of_a_carrier": {"charge_before": 0, "captures": "hole", "zero_phonon_line_eV": 2.31, "relaxation_energy_eV": 1.45, "mean_phonon_energy_meV": 40, "huang_rhys_factor": 36.3, "classical_barrier_to_nonradiative_capture_eV": 0.13, "emission_peak_if_radiative_eV": 0.86, "emission_width_at_300_K_eV": 0.7}}, "ground_state": {"method": "r²SCAN", "program": "our DFT code", "energy_above_hull_meV_per_atom": 8, "magnetic_order": "none"}, "notes_on_the_results": {"notes": ["Aligned by the mean electrostatic potential, HSE06's valence-band top lies 0.48 eV below r²SCAN's, and its conduction-band bottom 0.18 eV above r²SCAN's, whose gap is 2.93 eV with the supercell's settings. These values leave out spin–orbit coupling, which hardly changes the ground state's gap. Unless it is said below, a deep level stays put while those edges move, so its depth changes by that edge's shift.", "The formation energies and levels are from single points in our DFT code with r²SCAN, at the same k-point, on the structures that VASP relaxed: the perfect cell's and the defect's at a charge of +1, and also as the trapped electron distorts it. The elements' energies are our DFT code's too, as the chemical potentials are. The structures, the spins, the orbitals that decide which states count and the relaxation that follows a capture are VASP's. So are r²SCAN's own gap and band edges above, and the energy by which the perfect crystal traps a carrier, which therefore compares only roughly with the energies here.", "At the level (+1/0) the electron is localised on a single Sb (one with 6 O neighbours). Its energy is taken from the orbital that it fills, in the distorted cell with that orbital empty, since r²SCAN would spread it out, and moves with the conduction-band bottom from r²SCAN to HSE06. It isn't known whether the defect can turn negative, since no starting structure put a second electron into the first one's distortion.", "At a charge of +1, it has 6 O at 2.16 to 2.53 Å, where Ba had 12 O at 2.82 to 3.27 Å (of which 6 O are now 3.78 to 4.01 Å away), and lies 1.0 Å off the site. At a charge of 0 the defect has the localised electron. 66% of its orbital is on one Sb. The Sb's 6 bonds to O, of 2.16 to 2.53 Å, change by between −0.26 and +0.82 Å. The Sb moves 0.63 Å relative to those neighbours. A bond breaks between one O and one Sb, which part from 2.16 to 2.97 Å.", "These energies put the crystal 8 meV per atom above its competing phases of other formulas, which is within the functional's error, so it is taken as level with them, which narrows the chemical potentials' range or fixes them.", "At a charge of 0 the defect can capture a hole from the valence-band top, which frees 2.31 eV. The atoms then move, by 7.8 amu^½ Å in mass-weighted distance, and give 1.45 eV to phonons, so the emission peaks at 0.86 eV. Of that relaxation, 0.34 eV is the correction for the cell's size, mostly for the ions' polarisation beyond it. The motion and its forces are only those within the cell. By the forces that set off that motion, the phonons' mean energy is 40 meV, and so the Huang–Rhys factor is 36. That makes the band 0.57 eV wide at half its height in the cold, and 0.70 eV at 300 K. The two states' parabolas cross 0.13 eV up, which is the classical barrier to capture without light. Any error in HSE06's gap passes into these energies. Stiff modes rule the phonons' mean energy, so the Huang–Rhys factor is a lower bound. The hole is taken from its band's edge, though by this method it first traps itself in this crystal, by 0.18 eV, which would lower the zero-phonon line by as much. In our tests in GaN, this method's emission peaks were 0.15 to 0.9 eV too low.", "No run was made at a negative charge, since the search stops where PBEsol shows no level of the defect's own for more electrons, so such a state isn't ruled out.", "Whether the perfect crystal traps an electron as deeply isn't known.", "Only the nearest neighbours are listed, so longer bonds may be left out. HSE06 often makes so wide a gap too narrow, by a few tenths of an eV or, in the widest, by over 2 eV, so levels may lie further from one edge or both than is given, and one just inside the true gap may be missed. The edges' error also passes into the formation energies of charged states, and of those with a shallow or localised carrier."]}, "run_times": {"this_property": ["Our DFT code, r²SCAN single point (12 atoms, 64 k-points): 6 s on 4 vCPUs (AMD EPYC).", "Our DFT code, HSE06 single point with band energies (12 atoms, 64 k-points, bands at 4 k-points): 79 s on 16 vCPUs (Intel Xeon).", "Our DFT code, r²SCAN single point with band energies (12 atoms, 108 k-points, bands at 4 k-points): 10 s on 4 vCPUs (Intel Xeon).", "Our DFT code, r²SCAN DFPT Γ-point phonons, permittivity and Born charges with their ground state (12 atoms, 64 k-points, further k-points of its own for the field's response): 96 s on 4 vCPUs (Intel Xeon Platinum 8175M).", "Our DFT code, r²SCAN DFPT Γ-point phonons with their ground state (12 atoms, 196 k-points): 26 s on 16 vCPUs (Intel Xeon).", "pydefect, finite-size charge corrections, 15 runs: 1 to 4 s each on 4 vCPUs (AMD EPYC), summing to 33 s.", "Our DFT code, r²SCAN single point, 3 runs (72 atoms, 1 k-point): from 20 s (charged cell) to 27 s on 4 vCPUs (Intel Xeon), summing to 67 s.", "Our DFT code, r²SCAN single point with band energies (12 atoms, 108 k-points, bands at 16 k-points): 28 s on 4 vCPUs (Intel Xeon).", "Its runs, timed or not, include those on the perfect crystal, and any on an element, but not those behind its hull of competing phases."]}}